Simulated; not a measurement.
{"formula": "Gd2O3", "space_group": "Ia-3", "property": "the band gap in LAK, TASK, mTASK or HLE17, semilocal stand-ins for a hybrid", "method": {"name": "a meta-GGA made for gaps, starting from the crystal as relaxed in r²SCAN", "program": "VASP 6.6.1", "settings": {"functional": "HLE17"}, "run_in": "HLE17", "in_general": "Each meta-GGA is self-consistent on the ground state's structure and magnetic order, without spin–orbit coupling. Against measured gaps, our mean signed errors for s–p semiconductors and for insulators over 4.5 eV were: TASK +0.1 and −0.5 eV, mTASK +0.4 and +0.5, LAK −0.2 and −2.4, HLE17 −0.3 and −1.7, and r²SCAN −0.6 and −2.5. All were low for oxides with empty d shells, and TASK averaged −0.7 in oxides and fluorides. VASP gives the levels, and our own scripts find the band edges. Any check in GPAW calls Libxc through a wrapper of our own for LAK and HLE17, and makes some of its PAW files afresh.", "caveats": ["In an insulator, potentials of this kind put the f levels of Gd too near the Fermi level. So a real gap that involves them usually comes out too small, and is often missing where the shell holds electrons.", "HLE17's authors scaled its exchange and correlation empirically, partly to match semiconductors' measured band gaps, and this crystal may have been among those used."]}, "notes": ["In an insulator, potentials of this kind put the f levels of Gd too near the Fermi level. So a real gap that involves them usually comes out too small, and is often missing where the shell holds electrons."], "structure": {"cell": {"a": 10.801}, "sites": [["Gd", "8a", 0, 0, 0], ["Gd", "24d", 0.2813, 0, 0.25], ["O", "48e", 0.0993, 0.1408, 0.6292]], "relaxed_in": "r²SCAN", "starting_structure": "a measured one from the Crystallography Open Database"}, "values": {"band_gap_in_HLE17_in_eV": 2.66, "excess_of_the_least_direct_gap_over_the_band_gap_in_HLE17_in_eV": 0}, "notes_on_the_results": {"notes": ["Band gap in HLE17, by VASP, on the structure and in the magnetic order that r²SCAN gave: 2.66 eV, direct, at a point near k = (0.67, 0, 0). Both edges belong to the spin of the negative moments. Here k is in the reciprocal axes of the conventional cell.", "Band gap in r²SCAN itself, by our DFT code in the ground state: 3.91 eV, indirect, from H to Γ.", "Moments within atomic spheres in HLE17: Gd 6.85 μB (r²SCAN has 6.85)."]}, "run_times": {"this_calculation": ["VASP, HLE17 ground state and band-edge search, including its r²SCAN start (40 atoms, 3×3×3 k-mesh, spin-polarised): 4.6 h on 16 vCPUs (AMD EPYC)."]}}